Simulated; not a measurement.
{"formula": "C11H20PPd", "space_group": "P-1", "property": "orbital make-up of the electronic states", "method": {"name": "r²SCAN+rVV10, with Löwdin's projections of the states", "program": "our DFT code", "known_error": "In our tests on 61 crystals, our DFT code and VASP agreed within 0.05 eV on a centre and 1 point on a share nine times in ten, but another choice of orbitals often changes a share by 10 to 60% of itself, and typically moves a centre by 0.1 eV, or by 0.3 for an early metal's d and 0.7 for a metal's p."}, "notes": ["Our DFT code projects the states on free atoms' orbitals, made orthogonal by Löwdin's method, and our own script averages over energy, so counts and shares are approximate.", "A shell's centre is the mean energy of the middle 80% of its filled states, over all its element's atoms, and its marks are the means around their 10% and 90% points. Its count includes its share of the bonds, so a formally empty shell has one too.", "Energies are from the valence-band top, and states are counted down to −12 eV, or −17 for C 2p and P 3p. A shell may have gaps between its marks, so its centre is a mean and needn't be a level. Weight in a distant band can pull a mark far out, and the centre too.", "The shares of the highest filled and the lowest empty state are means over any states that are degenerate with them. Those within 0.3 eV can differ, since a flatter band nearby can outweigh that state.", "The rest of the states lies in shells that aren't named, such as most elements' outer s, or in no orbital, as between the atoms. Most metals' empty p shells aren't projected on, so their neighbours' counts and shares take in part of that weight.", "The remaining notes are on the crystal's structure and ground state.", "In a crystal of molecules, the gap in r²SCAN+rVV10 was typically 35 to 45% narrower than by G₀W₀ in our tests."], "structure": {"cell": {"a": 8.194, "b": 8.303, "c": 9.5, "alpha": 87.48, "beta": 75.89, "gamma": 63.05}, "sites": [["Pd", "2i", 0.077, 0.0467, 0.0919], ["C", "2i", 0.0314, 0.38, 0.3184], ["C", "2i", 0.026, 0.2798, 0.964], ["C", "2i", 0.0699, 0.1651, 0.8378], ["C", "2i", 0.1018, 0.8007, 0.1974], ["C", "2i", 0.161, 0.6013, 0.5972], ["C", "2i", 0.1786, 0.6141, 0.9949], ["C", "2i", 0.2538, 0.6616, 0.0906], ["C", "2i", 0.2517, 0.0234, 0.4011], ["C", "2i", 0.4158, 0.1636, 0.1566], ["C", "2i", 0.4238, 0.8375, 0.3606], ["C", "2i", 0.4859, 0.2448, 0.2549], ["P", "2i", 0.1963, 0.1481, 0.24], ["H", "2i", 0.0173, 0.4672, 0.2277], ["H", "2i", 0.0952, 0.4228, 0.3882], ["H", "2i", 0.1098, 0.8259, 0.3056], ["H", "2i", 0.1206, 0.3291, 0.9841], ["H", "2i", 0.1266, 0.0085, 0.458], ["H", "2i", 0.1508, 0.6765, 0.4997], ["H", "2i", 0.2094, 0.0885, 0.7672], ["H", "2i", 0.2212, 0.6523, 0.6644], ["H", "2i", 0.2578, 0.5191, 0.8997], ["H", "2i", 0.2599, 0.4596, 0.5618], ["H", "2i", 0.2712, 0.1055, 0.4765], ["H", "2i", 0.4028, 0.6095, 0.0848], ["H", "2i", 0.3909, 0.2433, 0.0622], ["H", "2i", 0.3884, 0.3875, 0.2875], ["H", "2i", 0.3769, 0.7648, 0.8031], ["H", "2i", 0.4195, 0.7677, 0.2678], ["H", "2i", 0.4304, 0.7513, 0.4512], ["H", "2i", 0.4446, 0.1511, 0.6692], ["H", "2i", 0.5042, 0.1727, 0.3534], ["H", "2i", 0.4756, 0.973, 0.8874]], "relaxed_in": "r²SCAN+rVV10", "starting_structure": "a measured one from the Crystallography Open Database"}, "values": {"filled_shells": {"Pd 4d": {"electrons_per_atom": 9.2, "centre_eV": -1.65, "lower_mark_eV": -4.1, "upper_mark_eV": -0.5}, "C 2p": {"electrons_per_atom": 3.3, "centre_eV": -5.74, "lower_mark_eV": -10.2, "upper_mark_eV": -2.3}, "P 3p": {"electrons_per_atom": 2.9, "centre_eV": -4.9, "lower_mark_eV": null, "upper_mark_eV": -1.2}, "H 1s": {"electrons_per_atom": 0.7, "centre_eV": -6.21, "lower_mark_eV": -10.5, "upper_mark_eV": -3.9}}, "shares_within_0.3_eV_of_the_valence_band_top_percent": {"C 2p": 46, "Pd 4d": 41, "P 3p": 3, "H 1s": 1, "the rest": 8}, "shares_within_0.3_eV_of_the_conduction_band_bottom_percent": {"C 2p": 44, "Pd 4d": 33, "P 3p": 10, "H 1s": 3, "the rest": 9}, "shares_of_the_highest_filled_state_percent": {"C 2p": 46, "Pd 4d": 40, "P 3p": 5, "H 1s": 1, "the rest": 9}, "shares_of_the_lowest_empty_state_percent": {"C 2p": 45, "Pd 4d": 33, "P 3p": 9, "H 1s": 4, "the rest": 9}}, "ground_state": {"method": "r²SCAN+rVV10", "program": "our DFT code", "energy_above_hull_meV_per_atom": 128, "magnetic_order": "none"}, "notes_on_the_results": {"notes": ["Part of P 3p lies far down, among the s bands, which pull its lower mark down to −12.2 eV, so that isn't given as a value.", "The remaining notes are on the crystal's structure and ground state.", "Its volume ends 5% smaller than in the measured structure from which it began. The calculation leaves out thermal and zero-point expansion."]}, "run_times": {"this_property": ["Our DFT code, r²SCAN+rVV10 single point with density of states (66 atoms, 48 k-points, 384-point k-mesh for the density of states): 2.2 min on 16 vCPUs (AMD EPYC)."]}}